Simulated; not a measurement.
{"formula": "Ba2ErCu3O6", "space_group": "P4/mmm", "property": "refractive index and optical absorption", "method": {"name": "r²SCAN by independent particles, moved to HSE06's gap, without excitons, local fields, phonons or spin–orbit coupling", "program": "our DFT code", "known_error": "We have no test on magnets or with 4f electrons held in the core, and in our tests on 54 other crystals with direct gaps over 1.2 eV, it missed the refractive index measured below the gap by 3% on average."}, "notes": ["The onsets share the error of HSE06's gap. In our tests on nine magnetic oxides of copper, HSE06's gap was always wider than the measured one, by 1.4 eV on average.", "The remaining notes are on the crystal's structure and ground state.", "Er is calculated as trivalent, with its 4f electrons held in the core, so their moment and levels are left out. Its PAW file is pslibrary's, regenerated with an added f projector that was set by agreement with VASP.", "r²SCAN can choose the wrong magnetic order, or give one to a crystal that really has none."], "caution": "Some of these results are doubtful; see the notes after them.", "values": {"refractive_index_at_long_wavelengths": 2.18, "electronic_permittivity": 4.75, "refractive_index_at_589_nm": 2.3, "refractive_index_at_589_nm_by_polarisation": {"across c": 2.44, "along c": 2.0}, "birefringence_at_long_wavelengths": 0.329, "birefringence_at_589_nm": 0.436, "abbe_number": null, "onset_of_direct_absorption_at_1_per_μm_eV": 3.09, "onset_above_band_gap_eV": 0.68, "onset_of_direct_absorption_at_10_per_μm_eV": 3.71, "direct_absorption_at_589_nm_per_μm": 0, "efficiency_of_an_ideal_solar_cell_0.5_μm_thick_by_direct_absorption_percent": 2.4}, "structure": {"cell": {"a": 3.832, "c": 11.886}, "sites": [["Ba", "2g", 0, 0, 0.3052], ["Er", "1a", 0, 0, 0], ["Cu", "1d", 0.5, 0.5, 0.5], ["Cu", "2h", 0.5, 0.5, 0.1324], ["O", "2h", 0.5, 0.5, 0.3488], ["O", "4i", 0, 0.5, 0.1182]], "relaxed_in": "r²SCAN", "starting_structure": "a calculated one from the Open Quantum Materials Database"}, "ground_state": {"method": "r²SCAN", "program": "our DFT code", "energy_above_hull_meV_per_atom": 0, "magnetic_order_without_4f_moments": "antiferromagnetic"}, "notes_on_the_results": {"notes": ["Every transition is moved up by 2.41 eV, which makes the least direct gap 3.07 eV, as in HSE06. The band gap in HSE06 is 2.41 eV, and without phonons nothing is absorbed between the two.", "The transition across r²SCAN's least direct gap is forbidden or nearly so: its Kane energy 2|p|²/m is under 0.01 eV. The first transition at that point whose mean Kane energy is 1 eV or more lies 2.51 eV higher.", "Some polarisation reaches 1 per μm at 3.07 eV, and at 3.22 eV all of them do, a spread of 0.14 eV. By axis, it is first reached at 3.07 eV across c and 3.22 eV along c. In between, the strongest absorption falls back to 1.4 per μm, at 3.22 eV.", "Up to 10 eV, the mean ε₂, smoothed, has peaks of 11 at 3.8 eV, 4.5 at 5.9 eV and 3.5 at 6.9 eV.", "The mean index rises by 0.1133 from 656 to 486 nm, for an Abbe number of 11.5, which doesn't count, since with phonons the crystal would absorb some of that light across its indirect gap.", "Sunlight (AM1.5G) offers 7.4 mA/cm² above the band gap of 2.41 eV, of which a film 500 nm thick on a mirror, with no reflection at its front, absorbs 1.2 by direct transitions. With only the radiative loss of a perfect absorber with that gap, a film's efficiency would be 2.4%. With so indirect a gap a real film also absorbs with a phonon's help, as silicon does, and could be far more efficient. That is as uncertain as the absorption near the edge.", "The shift exceeds the gap that it corrects, so the strength of the absorption near the edge is uncertain. Where that absorption is strong, the index is uncertain too, even at long wavelengths. In a magnet one shift for all transitions is crude, and those within an ion's own shell, which colour many such crystals, are missing. The 4f electrons of Er are held in the core, so every transition from or to them is missing, and the real crystal can absorb light below these onsets.", "The remaining notes are on the crystal's structure and ground state.", "Without a U, the gap in r²SCAN of a compound with moments on an open d shell can be several times too narrow."]}, "run_times": {"this_property": ["Our DFT code, HSE06 single point with band energies (24 atoms, 18 k-points, bands at 4 k-points, spin-polarised): 5.2 min on 16 vCPUs (AMD EPYC).", "Our DFT code, r²SCAN single point with independent-particle optics, 2 runs (24 atoms, 100 k-points, spin-polarised): 23 s (1 k-point for the optics, 62 empty bands) and 15 min (104 empty bands) on 16 vCPUs (AMD EPYC).", "Together these used 5.6 vCPU-hours."]}}